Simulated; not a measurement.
{"formula": "CaCoF4", "space_group": "I4_1/a", "property": "infrared spectrum", "method": {"name": "r²SCAN+U (U = 2.3 eV on Co), from the harmonic vibrations at Γ and the Born charges, with those charges from Berry phases, and with the electronic permittivity in HSE06", "program": "dft", "known_error": "In our tests of r²SCAN on 200 measured infrared and Raman lines of 41 crystals, half of the frequencies were within 1.6% and nine in ten within 7%, soft ones worst, but no intensity was compared with a measurement; none of those tests was on a magnet."}, "notes": ["In our tests HSE06's electronic permittivity was 5% below the measured one in MnO, and 7 to 25% below PBEsol+U's in four oxides.", "By symmetry, the optical modes are 3Ag + 5Bg + 5Eg, seen in Raman spectra alone; 4Au + 4Eu, seen in infrared spectra alone; and 3Bu, seen in neither.", "Only a few kinds of bond are examined in naming a mode's motion, so it may also stretch others.", "The lines are at their harmonic, transverse frequencies. Stability away from Γ wasn't calculated. Intensities are areas, averaged over directions and for a mole of the formula as it's written. A relative one has the largest as 100, and is null where symmetry forbids the line. Brackets give the direction of the field that is absorbed. Only the main shares of the kinetic energy are given.", "The remaining notes are on the crystal's structure and ground state.", "In our tests on five chlorides and bromides, the gap in r²SCAN with a U was up to 1.5 eV too narrow. We have tested no fluoride, whose gap may be several eV too narrow.", "r²SCAN+U can choose the wrong magnetic order, or give one to a crystal that really has none."], "caution": "Some of these results are doubtful; see the notes after them.", "values": {"infrared_active_lines": 8, "strongest_line_cm-1": 403, "its_intensity_km_per_mol": 457, "total_intensity_km_per_mol": 1510, "highest_polar_longitudinal_frequency_cm-1": 524, "lines": [{"frequency_cm-1": 55, "symmetry": "Bg", "relative_intensity": null, "raman_active": true, "kinetic_energy": "Co 54%, F 42%"}, {"frequency_cm-1": 61, "symmetry": "Au (∥ c)", "relative_intensity": 13, "raman_active": false, "kinetic_energy": "F 67%, Co 31%", "motion": "bends CoF₄ groups"}, {"frequency_cm-1": 65, "symmetry": "Eu (⊥ c)", "relative_intensity": 32, "raman_active": false, "kinetic_energy": "F 82%, Co 17%", "motion": "bends CoF₄ groups"}, {"frequency_cm-1": 138, "symmetry": "Ag", "relative_intensity": null, "raman_active": true, "kinetic_energy": "F 100%", "motion": "turns CoF₄ groups"}, {"frequency_cm-1": 139, "symmetry": "Eg", "relative_intensity": null, "raman_active": true, "kinetic_energy": "Co 64%, F 28%", "motion": "shifts CoF₄ groups"}, {"frequency_cm-1": 171, "symmetry": "Bu", "relative_intensity": null, "raman_active": false, "kinetic_energy": "F 100%", "motion": "turns CoF₄ groups"}, {"frequency_cm-1": 204, "symmetry": "Ag", "relative_intensity": null, "raman_active": true, "kinetic_energy": "F 100%", "motion": "bends CoF₄ groups"}, {"frequency_cm-1": 206, "symmetry": "Eg", "relative_intensity": null, "raman_active": true, "kinetic_energy": "Ca 48%, F 47%"}, {"frequency_cm-1": 209, "symmetry": "Au (∥ c)", "relative_intensity": 13, "raman_active": false, "kinetic_energy": "Ca 56%, F 28%, Co 17%"}, {"frequency_cm-1": 211, "symmetry": "Bg", "relative_intensity": null, "raman_active": true, "kinetic_energy": "F 65%, Ca 19%, Co 16%", "motion": "bends CoF₄ groups"}, {"frequency_cm-1": 232, "symmetry": "Eu (⊥ c)", "relative_intensity": 5, "raman_active": false, "kinetic_energy": "F 45%, Ca 34%, Co 21%"}, {"frequency_cm-1": 263, "symmetry": "Eg", "relative_intensity": null, "raman_active": true, "kinetic_energy": "F 60%, Ca 28%"}, {"frequency_cm-1": 287, "symmetry": "Bg", "relative_intensity": null, "raman_active": true, "kinetic_energy": "Ca 52%, F 43%"}, {"frequency_cm-1": 287, "symmetry": "Eu (⊥ c)", "relative_intensity": 85, "raman_active": false, "kinetic_energy": "F 57%, Ca 43%"}, {"frequency_cm-1": 316, "symmetry": "Au (∥ c)", "relative_intensity": 71, "raman_active": false, "kinetic_energy": "F 72%, Ca 19%", "motion": "bends CoF₄ groups"}, {"frequency_cm-1": 318, "symmetry": "Eg", "relative_intensity": null, "raman_active": true, "kinetic_energy": "F 81%, Ca 16%"}, {"frequency_cm-1": 332, "symmetry": "Bg", "relative_intensity": null, "raman_active": true, "kinetic_energy": "F 69%, Ca 25%", "motion": "bends CoF₄ groups"}, {"frequency_cm-1": 376, "symmetry": "Bu", "relative_intensity": null, "raman_active": false, "kinetic_energy": "F 100%", "motion": "bends CoF₄ groups"}, {"frequency_cm-1": 403, "symmetry": "Eu (⊥ c)", "relative_intensity": 100, "raman_active": false, "kinetic_energy": "F 73%, Co 27%", "motion": "stretches Co–F antisymmetrically"}, {"frequency_cm-1": 403, "symmetry": "Au (∥ c)", "relative_intensity": 12, "raman_active": false, "kinetic_energy": "F 90%", "motion": "stretches Co–F antisymmetrically"}, {"frequency_cm-1": 433, "symmetry": "Bg", "relative_intensity": null, "raman_active": true, "kinetic_energy": "F 82%, Co 18%", "motion": "stretches Co–F antisymmetrically"}, {"frequency_cm-1": 444, "symmetry": "Eg", "relative_intensity": null, "raman_active": true, "kinetic_energy": "F 84%, Co 15%", "motion": "stretches Co–F antisymmetrically"}, {"frequency_cm-1": 455, "symmetry": "Bu", "relative_intensity": null, "raman_active": false, "kinetic_energy": "F 100%", "motion": "stretches Co–F symmetrically"}, {"frequency_cm-1": 458, "symmetry": "Ag", "relative_intensity": null, "raman_active": true, "kinetic_energy": "F 100%", "motion": "stretches Co–F symmetrically"}]}, "structure": {"origin_choice": 2, "cell": {"a": 5.26, "c": 10.854}, "sites": [["Ca", "4a", 0, 0.25, 0.125], ["Co", "4b", 0, 0.25, 0.625], ["F", "16f", 0.1942, 0.001, 0.2787]], "relaxed_in": "r²SCAN+U (U = 2.3 eV on Co)", "starting_structure": "a calculated one from the Alexandria database"}, "ground_state": {"method": "r²SCAN+U", "program": "dft", "energy_above_hull_meV_per_atom": 25, "magnetic_order": "antiferromagnetic"}, "notes_on_the_results": {"notes": ["The second strongest line, at 287 cm⁻¹, is 85% as strong as the strongest, so a small error could make them change places.", "The Born charges, as means over directions and each element's atoms, are 2.41 for Ca, 2.20 for Co and −1.15 for F. A line's dipole needn't follow from the mean Born charges, since their principal values run from −1.44 to −0.92 for F."]}, "run_times": {"this_property": ["r²SCAN+U finite-difference Γ-point phonons with their ground state (12 atoms, 75 k-points, spin-polarised): 9.4 min on 16 vCPUs (AMD EPYC).", "r²SCAN+U single point with Berry-phase polarisation, 3 runs (12 atoms, 5×5×5 k-mesh, spin-polarised): 21 to 34 s each on 4 vCPUs (Intel Xeon), summing to 88 s.", "r²SCAN+U single point with Berry-phase polarisation, 8 runs (12 atoms, 5×5×5 k-mesh, spin-polarised): 9 to 24 s each on 16 vCPUs, summing to 2.4 min.", "HSE06 single point (12 atoms, 16 k-points, spin-polarised): 39 s on 16 vCPUs (Intel Xeon).", "HSE06 DFPT permittivity and Born charges with their ground state (12 atoms, 16 k-points, further k-points of its own for the field's response, spin-polarised): 3.2 min on 16 vCPUs (Intel Xeon).", "Together these used 4.3 vCPU-hours."]}}